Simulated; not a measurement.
{"formula": "AgPdAsO6", "space_group": "P-31c", "property": "refractive index and optical absorption", "method": {"name": "r²SCAN by independent particles, moved to HSE06's gap, without excitons, local fields, phonons or spin–orbit coupling", "program": "dft", "known_error": "We have no test on magnets, and in our tests on 54 other crystals with direct gaps over 1.2 eV, it missed the refractive index measured below the gap by 3% on average."}, "notes": ["The onsets share the error of HSE06's gap. We have no test on such magnets, and in our tests on 44 magnetic insulators of 3d metals HSE06 missed the measured gap by 0.7 eV on average.", "The remaining notes are on the crystal's structure and ground state.", "r²SCAN can choose the wrong magnetic order, or give one to a crystal that really has none."], "caution": "Some of these results are doubtful; see the notes after them.", "values": {"refractive_index_at_long_wavelengths": 4.39, "electronic_permittivity": 19.2, "refractive_index_at_589_nm": 1.79, "refractive_index_at_589_nm_by_polarisation": {"across c": 2.1, "along c": 1.23}, "birefringence_at_long_wavelengths": 0.27, "birefringence_at_589_nm": 0.871, "abbe_number": null, "onset_of_direct_absorption_at_1_per_μm_eV": 1.11, "onset_above_band_gap_eV": 0.0, "onset_of_direct_absorption_at_10_per_μm_eV": 1.14, "direct_absorption_at_589_nm_per_μm": 64, "efficiency_of_an_ideal_solar_cell_0.5_μm_thick_by_direct_absorption_percent": 33.2}, "structure": {"cell": {"a": 5.002, "c": 9.12}, "sites": [["Ag", "2b", 0, 0, 0], ["Pd", "2c", "1/3", "2/3", 0.25], ["As", "2d", "2/3", "1/3", 0.25], ["O", "12i", 0.0197, 0.3772, 0.6353]], "relaxed_in": "r²SCAN", "starting_structure": "a calculated one from the Alexandria database"}, "ground_state": {"method": "r²SCAN", "program": "dft", "energy_above_hull_meV_per_atom": 92, "magnetic_order": "antiferromagnetic", "kind_of_order_is_decided_in_this_method": false}, "notes_on_the_results": {"notes": ["Every transition is moved up by 0.85 eV, which makes the least direct gap 1.11 eV, as in HSE06. That is also its band gap.", "The transition across r²SCAN's least direct gap, at L, is weak: its Kane energy 2|p|²/m is 0.09 eV, as a mean over polarisations (0.12 across c and 0.01 along c). No transition at that point up to 3.0 eV higher has a mean Kane energy of 1 eV. But absorption is strong just above that gap, so the transition across the least direct gap doesn't describe the edge.", "Up to 8 eV, the mean ε₂, smoothed by 0.1 eV, has peaks of 42 at 1.5 eV, 7.5 at 2.8 eV, 9.1 at 3.6 eV and 6.8 at 5.8 eV.", "Light of 589 nm lies above the direct gap, so the index there is the real part of a complex one, which we haven't tested and which can change fast with the wavelength. The mean index rises by 0.3731 from 656 to 486 nm, for an Abbe number of 2.0, which doesn't count, since the crystal absorbs at or near those wavelengths.", "Sunlight (AM1.5G) offers 44.0 mA/cm² above the band gap of 1.11 eV, of which a film 500 nm thick on a mirror, with no reflection at its front, absorbs 43.9. With only the radiative loss of a perfect absorber with that gap, a film's efficiency would be 33.2%. That is as uncertain as the absorption near the edge.", "The shift exceeds the gap that it corrects, so the strength of the absorption near the edge is uncertain. Where that absorption is strong, the index is uncertain too, even at long wavelengths. In a magnet one shift for all transitions is crude, and those within an ion's own shell, which colour many such crystals, are missing.", "The remaining notes are on the crystal's structure and ground state.", "The magnetic order is undecided, since the states that were compared may fill their orbitals differently.", "Without a U, the gap in r²SCAN of a compound with moments on an open d shell can be several times too narrow."]}, "run_times": {"this_property": ["HSE06 single point with band energies (18 atoms, 48 k-points, bands at 3 k-points, spin-polarised): 52 s on 16 vCPUs (AMD EPYC).", "r²SCAN single point with independent-particle optics (18 atoms, 256 k-points, 145 bands, k·p interpolation between the k-points, spin-polarised): 50 s on 16 vCPUs (AMD EPYC).", "r²SCAN single point with independent-particle optics (18 atoms, 256 k-points, 1 k-point for the optics, 31 empty bands, spin-polarised): 29 s on 16 vCPUs (AMD EPYC).", "Together these used 35 vCPU-minutes."]}}